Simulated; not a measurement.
{"formula": "In7AlP8", "space_group": "F-43m", "property": "electronic permittivity and Born charges", "method": {"name": "HSE06 perturbation theory, with the ions held, on the structure from r²SCAN+rVV10", "program": "dft", "known_error": "In our tests of HSE06 on 19 crystals without moments, the electronic permittivity was typically 2% from the measured one, and at worst 35% too low."}, "notes": ["The indices and the reflectance, at normal incidence, hold well below the gap and above the vibrations, and the polarisability is by Clausius and Mossotti's relation.", "Tensors have x along a and y in the plane of a and b, and a Born tensor is that of the atom at its site's listed position, with a row for each direction of the field. An element's sites are numbered in the structure's order.", "The structure's stability wasn't tested in HSE06.", "The remaining notes are on the crystal's structure and ground state.", "The gap in r²SCAN+rVV10 is typically 20 to 30% too narrow, by our tests."], "caution": "Some of these results are doubtful; see the notes after them.", "values": {"electronic_permittivity": 8.78, "refractive_index": 2.96, "principal_refractive_indices": [2.963, 2.963, 2.963], "birefringence": 0.0, "reflectance_below_the_gap": 0.245, "electronic_polarisability_Å3_per_formula_unit": 68.3, "electronic_permittivity_tensor": [[8.78, 0, 0], [0, 8.78, 0], [0, 0, 8.78]], "born_charges_e": [{"site": "In1", "mean": 2.51}, {"site": "In2", "mean": 2.56, "tensor": [[2.49, 0, 0], [0, 2.6, 0.01], [0, 0.01, 2.6]]}, {"site": "Al", "mean": 2.32}, {"site": "P1", "mean": -2.5, "tensor": [[-2.5, -0.08, -0.08], [-0.08, -2.5, -0.08], [-0.08, -0.08, -2.5]]}, {"site": "P2", "mean": -2.55, "tensor": [[-2.55, 0.02, 0.02], [0.02, -2.55, 0.02], [0.02, 0.02, -2.55]]}]}, "structure": {"cell": {"a": 11.663}, "sites": [["In", "4a", 0, 0, 0], ["In", "24g", 0.0006, 0.25, 0.25], ["Al", "4b", 0.5, 0.5, 0.5], ["P", "16e", 0.3806, 0.3806, 0.3806], ["P", "16e", 0.875, 0.875, 0.875]], "relaxed_in": "r²SCAN+rVV10", "starting_structure": "an ordered model of a disordered alloy, made by putting other elements into a structure from the Materials Project or the Crystallography Open Database and relaxing it with the learned potential PET-OMat"}, "ground_state": {"method": "r²SCAN+rVV10", "program": "dft", "energy_above_hull_meV_per_atom": 9, "magnetic_order": "none"}, "notes_on_the_results": {"notes": ["Where the gap without exact exchange is narrow or closed, as it is here, HSE06's electronic permittivity can be far off."]}, "run_times": {"this_property": ["HSE06 single point (16 atoms, 3×3×3 k-mesh): 20 s on 16 vCPUs (AMD EPYC).", "HSE06 DFPT permittivity and Born charges with their ground state (16 atoms, 3×3×3 k-mesh, 6×6×6 k-mesh for the field's response in a reduced basis, 2×2×2 k-mesh for the exact exchange in that response): 8.9 min on 32 vCPUs (AMD EPYC).", "Together these used 4.8 vCPU-hours."]}}